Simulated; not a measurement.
{"formula": "Zr2NbPt", "space_group": "Ama2", "property": "orbital make-up of the electronic states", "method": {"name": "r²SCAN, with Löwdin's projections of the states", "program": "our DFT code", "known_error": "In our tests on 61 crystals, our DFT code and VASP agreed within 0.05 eV on a centre and 1 point on a share nine times in ten, but another choice of orbitals often changes a share by 10 to 60% of itself, and typically moves a centre by 0.1 eV, or by 0.3 for an early metal's d and 0.7 for a metal's p."}, "notes": ["Our DFT code projects the states on free atoms' orbitals, made orthogonal by Löwdin's method, and our own script averages over energy, so counts and shares are approximate.", "A shell's centre is the mean energy of the middle 80% of its filled states, over all its element's atoms, and its marks are the means around their 10% and 90% points. Its count includes its share of the bonds, so a formally empty shell has one too.", "Energies are from the Fermi level, and states are counted down to −12 eV, or −17 for Zr 4d and Nb 4d. A shell may have gaps between its marks, so its centre is a mean and needn't be a level. Weight in a distant band can pull a mark far out, and the centre too.", "Densities of states are of both spins, and are converged to about 5%, except beside narrow peaks and in dips. Those at the Fermi level are averaged over about 0.1 eV, so beside a steep edge they take in its tail.", "The rest of the states lies in shells that aren't named, such as most elements' outer s, or in no orbital, as between the atoms. Most metals' empty p shells aren't projected on, so their neighbours' counts and shares take in part of that weight.", "These states are calculated without spin–orbit coupling, which would split Pt 5d."], "structure": {"cell": {"a": 5.373, "b": 7.546, "c": 7.536}, "sites": [["Zr", "4a", 0, 0, 0], ["Zr", "4b", 0.25, 0.1253, 0.3795], ["Nb", "4b", 0.25, 0.3776, 0.1284], ["Pt", "4b", 0.25, 0.2501, 0.7527]], "relaxed_in": "r²SCAN", "starting_structure": "a calculated one from the Open Quantum Materials Database"}, "values": {"filled_shells": {"Zr 4d": {"electrons_per_atom": 3.1, "centre_eV": -1.72, "lower_mark_eV": -4.4, "upper_mark_eV": -0.3}, "Nb 4d": {"electrons_per_atom": 4.2, "centre_eV": -1.66, "lower_mark_eV": -4.3, "upper_mark_eV": -0.4}, "Pt 5d": {"electrons_per_atom": 8.8, "centre_eV": -3.83, "lower_mark_eV": -4.4, "upper_mark_eV": -2.3}}, "states_at_the_fermi_level_per_eV_per_atom": 0.74, "mean_states_per_eV_per_atom_in_ranges_from_the_fermi_level": {"−1.5 to 0 eV": 1.32, "−0.3 to 0 eV": 0.98, "0 to 0.3 eV": 0.6, "0 to 1.5 eV": 0.88}, "shares_at_the_fermi_level_percent": {"Zr 4d": 47, "Nb 4d": 31, "Pt 5d": 9, "the rest": 14}, "states_at_the_fermi_level_per_eV_per_atom_of_its_element": {"Zr 4d": 0.7, "Nb 4d": 0.91, "Pt 5d": 0.27}}, "ground_state": {"method": "r²SCAN", "program": "our DFT code", "energy_above_hull_meV_per_atom": 60, "magnetic_order": "none"}, "notes_on_the_results": {"notes": ["Within 1.5 eV of the Fermi level the density of states, per eV and atom and averaged over about 0.1 eV, is highest (1.81) at −1.35 eV. It stays above half of that from −1.53 to −0.08 eV, which reaches beyond those 1.5 eV. Within 1.5 eV of the Fermi level it is lowest (0.54) at +0.25 eV."]}, "run_times": {"this_property": ["Our DFT code, r²SCAN single point with density of states (8 atoms, 7×7×7 k-mesh, 2,028-point k-mesh for the density of states): 51 s on 16 vCPUs (Intel Xeon)."]}}